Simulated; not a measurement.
{"formula": "Mn3CrS8", "space_group": "R-3m", "property": "altermagnetism and spin splitting", "method": {"name": "r²SCAN+rVV10", "program": "dft", "known_error": "Its classing of a given order agreed with a second analysis for all 137 antiferromagnets in our tests, so it is as sure as the calculated order and structure."}, "notes": ["These values belong to the calculated collinear order, which may well not be the real one, and another order would have others.", "The remaining notes are on the crystal's structure and ground state.", "Without a U, r²SCAN+rVV10 can turn an insulating sulfide or selenide with moments into a metal, as r²SCAN did GaV₄S₈ in our tests, though most such metals had no gap in HSE06 either.", "r²SCAN+rVV10 can give a metal moments that are too large, or that the real one lacks, and can choose the wrong order."], "caution": "The crystal's structure or ground state is in some doubt; see the notes after the results.", "values": {"is_altermagnet": false, "largest_spin_moment_within_a_sphere_μB": 2.9}, "structure": {"cell": {"a": 6.585, "c": 17.517}, "sites": [["Mn", "9d", 0.5, 0, 0.5], ["Cr", "3b", 0, 0, 0.5], ["S", "6c", 0, 0, 0.2435], ["S", "18h", 0.1645, 0.8355, 0.0891]], "relaxed_in": "r²SCAN+rVV10", "starting_structure": "a calculated one from the Alexandria database"}, "ground_state": {"method": "r²SCAN+rVV10", "program": "dft", "energy_above_hull_meV_per_atom": 36, "magnetic_order": "antiferromagnetic", "kind_of_order_is_decided_in_this_method": false}, "notes_on_the_results": {"notes": ["In the calculated order, spins are opposed in 1/3 of the Cr–Mn pairs at 3.29 Å and in 1/3 of the Mn–Mn pairs at 3.29 Å. The real crystal's pattern can be another.", "It isn't an altermagnet, since a translation takes one spin's atoms to the other's, which makes the two spins' bands the same at every k-point. None of the orders that were searched is one.", "The remaining notes are on the crystal's structure and ground state.", "The magnetic order is undecided, since the lowest states are too close to rank with confidence.", "In its magnetic order, a distortion strains the crystal by up to 1.0% and shifts atoms by up to 0.06 Å, which is averaged out in the structure that is given.", "The ground state's Fermi level lies about 0.5 eV below a gap of about 0.4 eV, with 4 holes between them for every 48 atoms."]}}